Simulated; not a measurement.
{"formula": "C4HBr2NO2", "space_group": "P2_1/c", "property": "relaxed structure and formation energy", "method": {"name": "r²SCAN+rVV10", "program": "dft", "known_error": "On molecular and organic crystals with hydrogen in our tests, none with a Hubbard U, it put 14 formation energies 0.1 eV per atom below their measured enthalpies, and made volumes 5% too small, on average. Its competing phases and elements may have used any of our builds. Put on one zero, their energies agreed within 0.13 meV per atom in nine of ten, but about one magnetic run in fifty ended in another state."}, "notes": ["The hull is built from a list of measured and predicted phases of these elements, in the same method. Most of those were relaxed by a learned potential and then loosely by DFT, which in a few left the potential's cell as it was.", "The cohesive energy is relative to free atoms, and not to free molecules.", "An organic compound can lie far above the hull and still keep, since its bonds change only over high barriers.", "The groups are judged by their atoms' distances, and leave out bonds to metals.", "A label such as C1 counts that element's sites, in the structure's order.", "The formation energy is relative to graphite, H₂ molecules, O₂ molecules, N₂ molecules and solid Br₂.", "Our list of phases has no other structure of this formula, so none was compared.", "In a crystal of molecules, the gap in r²SCAN+rVV10 was typically 35 to 45% narrower than by G₀W₀ in our tests."], "structure": {"cell": {"a": 10.064, "b": 8.004, "c": 7.519, "beta": 98.07}, "sites": [["C", "4e", 0.1058, 0.0668, 0.3742], ["C", "4e", 0.2194, 0.5216, 0.9851], ["C", "4e", 0.2393, 0.2372, 0.0285], ["C", "4e", 0.2992, 0.0941, 0.5745], ["H", "4e", 0.0625, 0.1737, 0.848], ["O", "4e", 0.0129, 0.0059, 0.275], ["O", "4e", 0.2798, 0.1028, 0.0864], ["N", "4e", 0.1248, 0.2349, 0.407], ["Br", "4e", 0.2314, 0.7492, 0.4911], ["Br", "4e", 0.456, 0.0661, 0.7297]], "relaxed_in": "r²SCAN+rVV10", "before_relaxation": {"source": "a measured one from the Crystallography Open Database", "space_group": "P2_1/c", "cell": {"a": 10.24, "b": 8.104, "c": 7.804, "beta": 100.03}, "sites": [["C", "4e", 0.106, 0.0624, 0.3711], ["C", "4e", 0.2199, 0.5234, 0.9825], ["C", "4e", 0.2387, 0.2437, 0.0249], ["C", "4e", 0.2984, 0.0893, 0.5706], ["H", "4e", 0.0746, 0.1949, 0.855], ["O", "4e", 0.014, 0.0022, 0.2749], ["O", "4e", 0.2797, 0.1113, 0.0813], ["N", "4e", 0.1261, 0.2285, 0.404], ["Br", "4e", 0.2326, 0.75, 0.4864], ["Br", "4e", 0.4532, 0.0613, 0.7269]]}}, "values": {"formation_energy_eV_per_atom": -0.288, "energy_above_hull_meV_per_atom": 224, "cohesive_energy_eV_per_atom": 4.95, "band_gap_eV": 2.13, "gap_is_direct": false, "least_direct_gap_eV": 2.14, "density_g_per_cm3": 2.82, "volume_Å3_per_atom": 14.99, "magnetic_order": "none", "covalent_groups_of_non_metals_per_formula_unit": {"C4HBr2NO2": 1}, "dimensions_of_bonding": 0, "is_polar": false, "nearest_neighbours_Å": {"H–N": 1.02, "C–O": 1.21, "C–C": 1.34, "C–Br": 1.84}, "neighbours": {"C1 and C3": "1 O at 1.21 Å, 1 N at 1.38 Å and 1 C at 1.50 Å", "C2 and C4": "2 C at 1.34 to 1.50 Å (108° apart) and 1 Br at 1.84 Å", "H": "1 N at 1.02 Å, facing 1 O at 1.82 Å (N–H···O 167°)", "O1 and O2": "1 C at 1.21 Å", "N": "1 H at 1.02 Å and 2 C at 1.38 Å (C–N–C 111°)", "Br1 and Br2": "1 C at 1.84 Å"}, "lowest_mixture_of_other_formulas": [{"formula": "CO2", "space_group": "Pa-3", "share_of_atoms": 0.3, "formation_energy_eV_per_atom": -1.384, "structure_is_from": "the Materials Project"}, {"formula": "C", "share_of_atoms": 0.3}, {"formula": "NH4Br3", "space_group": "Pnma", "share_of_atoms": 0.2, "formation_energy_eV_per_atom": -0.467, "structure_is_by_analogy": true}, {"formula": "Br2", "share_of_atoms": 0.125}, {"formula": "N2", "space_group": "P4_2/mnm", "share_of_atoms": 0.075, "formation_energy_eV_per_atom": -0.047, "structure_is_from": "the Materials Project"}], "energy_above_that_mixture_meV_per_atom": 224}, "measured": ["Measured at 298 K: a = 10.240 Å, b = 8.104 Å, c = 7.804 Å and β = 100.03° (Pilati and Cozzi, CrystEngComm, 2011; COD 7206218). The relaxed volume is 6.0% smaller. In the measured cell, the relaxed fractional coordinates put every atom but H within 0.08 Å of its measured place, and every H within 0.22 Å. A measured place of H is often rough, above all where it was found with X-rays, which hardly see H and put it too near the atom that it is bonded to.", "Measured: volume 15.94 Å³/atom (298 K, diffraction)."], "notes_on_the_results": {"notes": ["DFT reaches this structure both by itself and after a learned potential has taken the relaxation's first steps. No distortion of lower symmetry was looked for, except any that an order of spins or orbitals brings, so the crystal may be unstable against one.", "Its volume ends 6% smaller than in the measured structure from which it began. The calculation leaves out thermal and zero-point expansion.", "The strongest bonds, judged by their lengths, form separate C₄HO₂NBr₂ groups, and the shortest contact between those is H–O at 1.82 Å. Between atoms other than H it is O–N at 2.82 Å.", "The relaxed crystal is itself among the listed phases, and the Materials Project or the COD lists a sample in its space group.", "No moments survive from a start with parallel spins.", "The band gap is indirect, from the zone-boundary point k = (0, 0.5, 0) to a point near k = (0.49, 0.32, 0.02). The least direct gap lies at a point near k = (0, 0.44, 0). Here k is in the reciprocal axes of the conventional cell."]}, "run_times": {"relaxation_and_ground_state": ["The learned potential PET-MAD, first guess at the structure, which DFT may not use (40 atoms): 17 s on 4 vCPUs (Intel Xeon).", "r²SCAN+rVV10 single point, 2 runs (40 atoms, 18 k-points, spin-polarised): 10 to 14 s each on 16 vCPUs.", "r²SCAN+rVV10 relaxation, 5 runs (40 atoms): from 5 s (18 k-points, 2 steps) to 25 s (18 k-points, 13 steps) on 16 vCPUs (AMD EPYC), summing to 72 s.", "r²SCAN+rVV10 single point with band energies, 3 runs (40 atoms, 18 k-points): from 11 s (bands at 31 k-points) to 38 s (bands at 39 k-points) on 16 vCPUs, summing to 63 s.", "Together these used 44 vCPU-minutes."]}}